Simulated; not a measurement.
{"formula": "BaPdCu2", "space_group": "R3m", "property": "relaxed structure and formation energy", "method": {"name": "r²SCAN", "program": "dft", "known_error": "On alloys and other crystals with few anions or none in our tests, it missed measured formation enthalpies by 0.05 eV per atom and volumes by 1.5% on average. Its competing phases and elements may have used any of our builds. Put on one zero, their energies agreed within 0.13 meV per atom in nine of ten, but about one magnetic run in fifty ended in another state."}, "notes": ["A learned potential took the relaxation's first steps, and DFT finished it. No distortion of lower symmetry was looked for, except any that an order of spins or orbitals brings, so the crystal may be unstable against one.", "The hull is built from a list of measured and predicted phases of these elements, in the same method. Most of those were relaxed by a learned potential and then loosely by DFT, which in a few left the potential's cell as it was.", "In our tests the cohesive energies of 22 transition metals missed by 0.4 eV per atom on average, and a compound carries its elements' errors in proportion.", "The states at the Fermi level are averaged over about 0.1 eV.", "A label such as Cu1 counts that element's sites, in the structure's order.", "The formation energy is relative to bcc Ba, fcc Pd (ferromagnetic in r²SCAN, unlike the real metal; the moments lower that metal by about 10 meV per Pd atom) and fcc Cu.", "Our list of phases has no other structure of this formula, so none was compared."], "values": {"formation_energy_eV_per_atom": -0.235, "energy_above_hull_meV_per_atom": 59, "cohesive_energy_eV_per_atom": 3.72, "band_gap_eV": 0.0, "states_at_fermi_level_per_eV_per_atom": 0.44, "unenhanced_sommerfeld_coefficient_mJ_per_K2_per_mol_of_atoms": 1.04, "density_g_per_cm3": 6.94, "volume_Å3_per_atom": 22.19, "magnetic_order": "none", "dimensions_of_bonding": 3, "is_polar": true, "nearest_neighbours_Å": {"Cu–Cu": 2.52, "Pd–Cu": 2.54, "Ba–Cu": 3.03}, "neighbours": {"Ba": "10 Cu (1 at 3.03 and 9 at 3.47 to 3.72 Å) and 4 Pd (1 at 3.10 and 3 at 3.43 Å)", "Pd": "6 Cu (3 at 2.54 and 3 at 2.60 Å) and 4 Ba (1 at 3.10 and 3 at 3.43 Å)", "Cu1": "3 Cu at 2.52 Å, 3 Pd at 2.54 Å and 6 Ba (3 at 3.68 and 3 at 3.72 Å) [icosahedron]", "Cu2": "3 Cu at 2.52 Å, 3 Pd at 2.60 Å and 4 Ba (1 at 3.03 and 3 at 3.47 Å)"}, "lowest_mixture_of_other_formulas": [{"formula": "BaPd", "space_group": "P6_3/mmc", "share_of_atoms": 0.5, "formation_energy_eV_per_atom": -0.589, "structure_is_from": "the Materials Project"}, {"formula": "Cu", "share_of_atoms": 0.5}], "energy_above_that_mixture_meV_per_atom": 59}, "structure": {"cell": {"a": 4.34, "c": 16.319}, "sites": [["Ba", "3a", 0, 0, 0], ["Pd", "3a", 0, 0, 0.1902], ["Cu", "3a", 0, 0, 0.4983], ["Cu", "3a", 0, 0, 0.8142]], "relaxed_in": "r²SCAN", "before_relaxation": {"source": "a calculated one from the Alexandria database", "space_group": "R3m", "cell": {"a": 4.39, "c": 16.467}, "sites": [["Ba", "3a", 0, 0, 0], ["Pd", "3a", 0, 0, 0.1923], ["Cu", "3a", 0, 0, 0.4978], ["Cu", "3a", 0, 0, 0.8127]]}}, "notes_on_the_results": {"notes": ["No lower state came from starting with parallel spins."]}, "run_times": {"relaxation_and_ground_state": ["The learned potential PET-MAD, first guess at the structure, which DFT may not use (4 atoms): 13 s on 4 vCPUs (AMD EPYC).", "r²SCAN single point, 4 runs (4 atoms): from 8 s (432 k-points, light settings) to 13 s (432 k-points, spin-polarised, light settings) on 4 vCPUs (AMD EPYC), summing to 41 s.", "r²SCAN relaxation (4 atoms, 500 k-points, 5 steps): 14 s on 4 vCPUs (AMD EPYC).", "r²SCAN relaxation (4 atoms, 2,560 k-points, 5 steps): 16 s on 16 vCPUs (AMD EPYC).", "r²SCAN single point with band energies (4 atoms, 675 k-points, bands at 264 k-points): 29 s on 4 vCPUs (AMD EPYC).", "Together these used 11 vCPU-minutes."]}}